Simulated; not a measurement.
{"property": "hyperfine couplings of a paramagnetic defect, as ESR and ENDOR would see them", "host": "α-quartz SiO₂", "formula": "SiO2", "defect": "a vacancy of Si", "symbol": "v_Si", "charge": -1, "spin_S": "1/2", "method": "Every coupling is calculated by DFT, and not measured, in the plane-wave PAW program VASP 6.6.1 (a patched build), with the tensors as in Szász, Hornos, Marsman and Gali (Phys. Rev. B 88, 075202). Each is under its method's name: the screened hybrid HSE06; DD-PBE0, an unscreened hybrid with a share of 1/ε∞ = 0.417 of exact exchange (with ε∞ from r²SCAN in our DFT code); the meta-GGA r²SCAN; or the GGA PBEsol. With less exact exchange a trapped carrier tends to spread further. The cell has 144 sites, on r²SCAN's lattice from our DFT code, with the Γ point alone, a cutoff of 400 eV and the PAW files O and Si_GW. The starting structure and the spin came from an earlier search over sites, shapes and spins, in r²SCAN and HSE06 in our DFT code. HSE06 relaxed it at that spin, aiming at forces under 0.05 eV/Å. Each method was then made self-consistent at that one structure and spin, from HSE06's orbitals. The contact term includes VASP's perturbative term for the core's polarisation at O, which VASP finds with a GGA's potential in every method. It leaves out the frozen core's polarisation at Si. The calculation is scalar-relativistic, with no spin–orbit coupling, and so has no g shift and no orbital term. It has no vibrations either. Nuclear spins, moments and abundances are from EasySpin's table, after Stone (IAEA INDC(NDS)-0658 and 0650).", "lab_check": "For nuclei other than transition-metal guests' own, the method passed its check against 73 measured couplings of 45 centres: HSE06's median error in a coupling's size was 7%, with 65 within 30%. DD-PBE0's was 7%, r²SCAN's 10% and PBEsol's 19%. HSE06's median error in 16 measured quadrupole couplings' sizes was 8%, and 58 of 71 centres had the point group of their source's model. Signs weren't checked, and many of the measured values were read from abstracts or from others' tables. Another 8 measured centres have no finished calculation.", "known_error": "In tests in HSE06 on a few centres, the largest coupling of the atom with the most spin changed by up to 7% in a cell twice as large (5 centres, in SiC, AlN, Si₃N₄ and HfO₂), by up to 3% with a higher cutoff and finer grids (9 centres), and by under 1% when relaxed further (10). In the first two of those tests, weaker couplings changed by up to 11% and 6%. All of those were at the Γ point. For five more centres in smaller cells of InGaZnO₄, In₂O₃ and ZnO, three of them at a mean-value point, the higher cutoff and finer grids changed none by over 4%. In narrower gaps the spin reaches further, and the errors are larger: for Se⁺ in Si, in PBEsol, 512 sites on a mesh changed the nearest Si's coupling by about 20%, and a weaker one by over a factor of two. Each PAW file was tested on a few small radicals or free ions, against all-electron X2C in PySCF in the same functional, with the coupling's operator by our own code. Each isotope below has VASP's error in a for the worst test with s-like spin, and for the worst with pure p or d spin, whose a comes from polarisation alone, where there was such a test. Those errors are percentages of the all-electron HSE06 value, and a positive one lies on the side away from zero. With p or d spin, much of r²SCAN's and PBEsol's difference from HSE06 in a is this error in the core's treatment, so b and the atoms' spins compare the functionals more fairly. The field gradients weren't tested in that way. Quadrupole couplings of B, Zn, Ga, Ge and In may be somewhat off. Searching 61 defects again, with three times the random moves, found a lower state at 7 of their 183 stable charges (4%).", "definitions": "Couplings are for H = S·A·I, with the state's whole spin S, and include the sign of the isotope's magnetic moment. The isotropic part a is the contact term. The axial part b is half of the dipolar principal value of largest size, so an axial tensor has a + 2b along its axis and a − b across it. At g = 2, 28.0 MHz splits a line by 1 mT. Vzz is the electric field gradient's principal value of largest size, and η is |Vxx − Vyy|/|Vzz|. In the methods other than HSE06, b and Vzz are from the principal values whose axes lie nearest to HSE06's. An atom's spin is the net spin, in electrons, of all the space that is nearer to it than to any other atom, so a vacancy's is shared among its neighbours. The parts by angular momentum are those within its PAW sphere, which misses much of a diffuse orbital and can take in some of a neighbour's. Places are in Å from the defect's middle. They and the axes are in the Cartesian frame of the primitive cell below. A small v is a vacancy.", "notes": ["In the search this charge was never the lowest, at any Fermi level in the gap, so it would be seen only out of equilibrium, as after light or irradiation."], "structure_in_HSE06": {"in_words": "One O lies between the sites, with 1 O at 1.44 Å and 1 Si at 1.74 Å. One O lies between the sites, with 2 Si at 1.60 to 1.78 Å. A 2-fold site of O is empty, 3.15 Å from the O and 1.39 Å from the O. A 4-fold site of Si is empty, 1.70 Å from the O and 1.60 Å from the O. A 2-fold site of O is empty, 1.58 Å from the O and 1.68 Å from the O. Those two atoms are 2.50 Å apart. A host's atom between the sites, with an empty site beside it, has sometimes just swung aside, with its bonds whole.", "atoms_as_element_x_y_z_spin": ["O -0.32 0.63 1.47 0.01", "O 0.51 -0.81 -0.40 0.00", "Si 1.20 -0.13 1.10 0.00", "O -1.48 0.05 0.85 0.04", "Si 0.72 -1.77 -1.65 0.00", "O -1.02 1.66 -1.17 0.89", "O 2.73 -0.17 0.42 0.00", "O 1.80 1.11 2.28 0.00", "O -0.53 -2.59 -2.42 0.00", "O 1.73 -2.93 -1.16 0.00"]}, "spin_on_all_atoms_by_element": {"HSE06": {"O": 1.0, "Si": 0.0}, "DD-PBE0": {"O": 1.0, "Si": 0.0}, "r²SCAN": {"O": 1.0, "Si": 0.0}, "PBEsol": {"O": 0.99, "Si": 0.01}}, "isotopes": {"¹⁷O": {"I": "5/2", "γ/2π_MHz/T": -5.774, "Q_barn": -0.0256, "natural_abundance_percent": 0.038, "tests_on_radicals": {"with s-like spin": {"all_electron_a_in_HSE06_MHz": -275, "VASP's_error_percent": {"HSE06": 3, "r²SCAN": 15, "PBEsol": 6}}, "with pure p spin": {"all_electron_a_in_HSE06_MHz": -58.8, "VASP's_error_percent": {"HSE06": 5, "r²SCAN": 69, "PBEsol": 19}}, "VASP's_error_in_b_in_HSE06_percent": 2}}, "²⁹Si": {"I": "1/2", "γ/2π_MHz/T": -8.465, "natural_abundance_percent": 4.6832, "tests_on_radicals": {"with s-like spin": {"all_electron_a_in_HSE06_MHz": -416, "VASP's_error_percent": {"HSE06": 1, "r²SCAN": -5, "PBEsol": 2}}, "with pure p spin": {"all_electron_a_in_HSE06_MHz": -145, "VASP's_error_percent": {"HSE06": 3, "r²SCAN": -15, "PBEsol": 8}}, "VASP's_error_in_b_in_HSE06_percent": -1}}}, "about_the_shells": "No symmetry was imposed on the runs. The approximate point group has those of the crystal's operations that keep the nearby atoms within 0.07 Å (0.2 Å in a flexible network, if its bonds match), and the main spins and their couplings within 15%, in HSE06 or on a mesh if one was run. Spins and tensors are averaged over it, since the supercell and its k-point often have less symmetry than the defect. Where they split like nuclei by more than that, the group found is too low. A shell is the nuclei of one element that lie about as far from the defect's middle and whose principal values match within about 5% of the largest, by symmetry or by chance. Its values are their mean, and its place, neighbours and axis are those of one of them. Only the defect's own atoms, those with the most spin and the most strongly coupled are given, and none that lies nearly as close to the defect's image in the next cell. The values are for one frozen structure, whose spin can be gathered on fewer atoms than ESR finds. A real centre that hops or tunnels between like distortions shows their average, and one on another of the host's sites may differ.", "approximate_point_group": "C1", "shells": [{"nucleus": "¹⁷O", "count": 1, "role": "the defect's own", "place_Å": "-0.32 0.63 1.47", "from_the_nearest_atom_with_the_most_spin_Å": 2.92, "neighbours": "1 O at 1.44 Å and 1 Si at 1.74 Å", "spin_on_each_atom": {"HSE06": 0.007, "DD-PBE0": 0.0, "r²SCAN": 0.036, "PBEsol": 0.09}, "spin_in_its_sphere_in_HSE06": {"p": 0.005}, "isotropic_a_MHz": {"HSE06": -1.2, "DD-PBE0": -0.51, "r²SCAN": -4.36, "PBEsol": -3.66}, "core's_part_of_a_in_HSE06_MHz": 0.97, "axial_b_MHz": {"HSE06": -2.05, "DD-PBE0": -0.75, "r²SCAN": -7.22, "PBEsol": -15.7}, "principal_values_in_HSE06_MHz": [-5.3, 1.28, 0.42], "axis_of_b_in_HSE06": "0.07 -0.51 0.86", "quadrupole_coupling_eQVzz/h_MHz": {"HSE06": -20.4, "DD-PBE0": -20.8, "r²SCAN": -20.1, "PBEsol": -18.8}, "η_in_HSE06": 0.33}, {"nucleus": "¹⁷O", "count": 1, "role": "the defect's own", "place_Å": "0.51 -0.81 -0.40", "from_the_nearest_atom_with_the_most_spin_Å": 3.0, "neighbours": "2 Si at 1.60 to 1.78 Å", "spin_on_each_atom": {"HSE06": 0.0, "DD-PBE0": -0.001, "r²SCAN": 0.0, "PBEsol": 0.002}, "isotropic_a_MHz": {"HSE06": 0.17, "DD-PBE0": 0.27, "r²SCAN": 0.18, "PBEsol": -0.41}, "core's_part_of_a_in_HSE06_MHz": 0.01, "axial_b_MHz": {"HSE06": -0.36, "DD-PBE0": -0.32, "r²SCAN": -0.48, "PBEsol": -0.82}, "principal_values_in_HSE06_MHz": [0.57, -0.55, 0.47], "axis_of_b_in_HSE06": "-0.65 0.76 -0.10", "quadrupole_coupling_eQVzz/h_MHz": {"HSE06": -7.09, "DD-PBE0": -7.18, "r²SCAN": -6.93, "PBEsol": -6.81}, "η_in_HSE06": 0.25}, {"nucleus": "¹⁷O", "count": 1, "role": "the one with the most spin in HSE06", "place_Å": "-1.02 1.66 -1.17", "neighbours": "1 Si at 1.64 Å", "spin_on_each_atom": {"HSE06": 0.895, "DD-PBE0": 0.936, "r²SCAN": 0.814, "PBEsol": 0.682}, "spin_in_its_sphere_in_HSE06": {"s": 0.011, "p": 0.704}, "isotropic_a_MHz": {"HSE06": -39.3, "DD-PBE0": -49.4, "r²SCAN": -85.9, "PBEsol": -18.2}, "core's_part_of_a_in_HSE06_MHz": 110, "axial_b_MHz": {"HSE06": -132, "DD-PBE0": -137, "r²SCAN": -121, "PBEsol": -99.0}, "principal_values_in_HSE06_MHz": [-303, 93.7, 91.3], "axis_of_b_in_HSE06": "0.65 0.54 -0.53", "quadrupole_coupling_eQVzz/h_MHz": {"HSE06": -14.9, "DD-PBE0": -15.6, "r²SCAN": -13.3, "PBEsol": -10.5}, "η_in_HSE06": 0.46}, {"nucleus": "²⁹Si", "count": 1, "place_Å": "-2.13 2.37 -2.15", "from_the_nearest_atom_with_the_most_spin_Å": 1.64, "neighbours": "4 O at 1.61 to 1.64 Å", "spin_on_each_atom": {"HSE06": 0.0, "DD-PBE0": 0.001, "r²SCAN": -0.003, "PBEsol": 0.0}, "spin_in_its_sphere_in_HSE06": {"s": -0.004, "p": -0.007, "d": 0.005}, "isotropic_a_MHz": {"HSE06": 40.0, "DD-PBE0": 42.6, "r²SCAN": 39.4, "PBEsol": 34.7}, "axial_b_MHz": {"HSE06": -1.17, "DD-PBE0": -1.13, "r²SCAN": -1.01, "PBEsol": -1.02}, "principal_values_in_HSE06_MHz": [42.0, 40.3, 37.7], "axis_of_b_in_HSE06": "0.94 -0.14 0.30"}, {"nucleus": "¹⁷O", "count": 1, "place_Å": "-1.48 0.05 0.85", "from_the_nearest_atom_with_the_most_spin_Å": 2.62, "neighbours": "1 O at 1.44 Å and 1 Si at 1.64 Å", "spin_on_each_atom": {"HSE06": 0.044, "DD-PBE0": 0.024, "r²SCAN": 0.085, "PBEsol": 0.132}, "spin_in_its_sphere_in_HSE06": {"s": 0.003, "p": 0.039}, "isotropic_a_MHz": {"HSE06": -19.5, "DD-PBE0": -15.4, "r²SCAN": -29.7, "PBEsol": -25.5}, "core's_part_of_a_in_HSE06_MHz": 6.6, "axial_b_MHz": {"HSE06": -8.32, "DD-PBE0": -4.65, "r²SCAN": -15.7, "PBEsol": -22.9}, "principal_values_in_HSE06_MHz": [-36.1, -11.3, -11.0], "axis_of_b_in_HSE06": "0.06 -0.64 0.77", "quadrupole_coupling_eQVzz/h_MHz": {"HSE06": -15.9, "DD-PBE0": -16.4, "r²SCAN": -15.5, "PBEsol": -14.7}, "η_in_HSE06": 0.32}, {"nucleus": "¹⁷O", "count": 1, "place_Å": "-1.15 3.14 -3.18", "from_the_nearest_atom_with_the_most_spin_Å": 2.5, "neighbours": "2 Si at 1.61 Å", "spin_on_each_atom": {"HSE06": 0.041, "DD-PBE0": 0.032, "r²SCAN": 0.047, "PBEsol": 0.052}, "spin_in_its_sphere_in_HSE06": {"s": 0.003, "p": 0.036}, "isotropic_a_MHz": {"HSE06": -19.1, "DD-PBE0": -20.0, "r²SCAN": -20.2, "PBEsol": -14.2}, "core's_part_of_a_in_HSE06_MHz": 5.88, "axial_b_MHz": {"HSE06": -7.79, "DD-PBE0": -6.42, "r²SCAN": -8.78, "PBEsol": -9.01}, "principal_values_in_HSE06_MHz": [-34.7, -11.4, -11.2], "axis_of_b_in_HSE06": "0.48 -0.43 0.77", "quadrupole_coupling_eQVzz/h_MHz": {"HSE06": -5.51, "DD-PBE0": -5.68, "r²SCAN": -5.18, "PBEsol": -5.05}, "η_in_HSE06": 0.04}, {"nucleus": "²⁹Si", "count": 1, "place_Å": "-2.92 0.19 1.62", "from_the_nearest_atom_with_the_most_spin_Å": 3.68, "neighbours": "4 O at 1.61 to 1.64 Å", "spin_on_each_atom": {"HSE06": 0.001, "DD-PBE0": 0.0, "r²SCAN": 0.002, "PBEsol": 0.004}, "spin_in_its_sphere_in_HSE06": {"d": 0.001}, "isotropic_a_MHz": {"HSE06": 0.75, "DD-PBE0": 0.92, "r²SCAN": 1.13, "PBEsol": 0.09}, "axial_b_MHz": {"HSE06": 0.26, "DD-PBE0": 0.2, "r²SCAN": 0.37, "PBEsol": 0.56}, "principal_values_in_HSE06_MHz": [1.27, 0.71, 0.27]}], "agreement_between_methods": {"about": "Each is against HSE06. The overlap is 1 − Σ|s − s′|/Σ(|s| + |s′|) over all atoms, and is 1 where their spins are the same. The counts and the mean are over the shells above that have a principal value of 5 MHz or more in HSE06, and the mean is of the changes' sizes, in the principal value whose axis lies nearest to that of HSE06's largest.", "DD-PBE0": {"overlap_of_the_atoms'_spins": 0.96, "shells_with_the_same_sign_of_a": "5 of 5", "same_strongest_shell": true, "mean_change_in_the_largest_principal_value_percent": 22}, "r²SCAN": {"overlap_of_the_atoms'_spins": 0.91, "shells_with_the_same_sign_of_a": "5 of 5", "same_strongest_shell": true, "mean_change_in_the_largest_principal_value_percent": 69}, "PBEsol": {"overlap_of_the_atoms'_spins": 0.79, "shells_with_the_same_sign_of_a": "5 of 5", "same_strongest_shell": true, "mean_change_in_the_largest_principal_value_percent": 141}}, "host_crystal": {"space_group": "P3_221", "primitive_cell_Å": ["4.9192 0.0000 0.0000", "-2.4596 4.2602 0.0000", "0.0000 0.0000 5.4160"], "supercell_matrix": [[-2, 1, 0], [-2, -3, 0], [2, 1, 2]], "nearest_image_Å": 13}, "run_times": ["a rough start in PBEsol or PBEsol+U, an HSE06 relaxation, and the couplings in HSE06 and then in the three other methods, in VASP (143 atoms): 5,410 s on 16 vCPUs (AMD EPYC)."]}